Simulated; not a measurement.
{"formula": "GaHfSbO6", "space_group": "P4_2nm", "property": "refractive index and optical absorption", "method": {"name": "r²SCAN by independent particles, moved to HSE06's gap, without excitons, local fields, phonons or spin–orbit coupling", "program": "dft", "known_error": "In our tests on 54 crystals with direct gaps over 1.2 eV, it missed the refractive index measured below the gap by 3% on average, while Abbe numbers were about a quarter too high, and absorption near the edge was often only half the measured."}, "notes": ["If p, d or f levels of Sb form a band edge, spin–orbit coupling mixes them, which can brighten a weak or forbidden transition, though not one that parity forbids, and can shrink the spread between polarisations.", "The remaining notes are on the crystal's structure and ground state.", "The gap in r²SCAN is typically 20 to 30% too narrow, by our tests."], "structure": {"cell": {"a": 4.693, "c": 9.307}, "sites": [["Ga", "2a", 0, 0, 0], ["Hf", "2a", 0, 0, 0.3317], ["Sb", "2a", 0, 0, 0.6669], ["O", "4c", 0.1878, 0.1878, 0.8328], ["O", "4c", 0.1988, 0.1988, 0.5064], ["O", "4c", 0.2002, 0.2002, 0.1621]], "relaxed_in": "r²SCAN", "starting_structure": "a calculated one from the Alexandria database"}, "values": {"refractive_index_at_long_wavelengths": 1.96, "electronic_permittivity": 3.85, "refractive_index_at_589_nm": 1.99, "refractive_index_at_589_nm_by_polarisation": {"across c": 1.96, "along c": 2.06}, "birefringence_at_long_wavelengths": 0.098, "birefringence_at_589_nm": 0.101, "abbe_number": 43, "onset_of_direct_absorption_at_1_per_μm_eV": 4.97, "onset_above_band_gap_eV": 0.65, "onset_of_direct_absorption_at_10_per_μm_eV": 5.76, "direct_absorption_at_589_nm_per_μm": 0, "efficiency_of_an_ideal_solar_cell_0.5_μm_thick_by_direct_absorption_percent": 0.0}, "ground_state": {"method": "r²SCAN", "program": "dft", "energy_above_hull_meV_per_atom": 35, "magnetic_order": "none"}, "notes_on_the_results": {"notes": ["Every transition is moved up by 1.11 eV, which makes the least direct gap 4.33 eV, as in HSE06. That is also its band gap.", "The transition across r²SCAN's least direct gap, at Γ, is forbidden or nearly so: its Kane energy 2|p|²/m is under 0.01 eV. The first transition at that point whose mean Kane energy is 1 eV or more lies 0.61 eV higher.", "Direct absorption that is under 1 per μm, but can still matter in a thick piece, begins at the least direct gap of 4.33 eV.", "Some polarisation reaches 1 per μm at 4.95 eV, and at 5.56 eV all of them do, a spread of 0.60 eV. By axis, it is first reached at 4.95 eV across c and 5.56 eV along c.", "Up to 11 eV, the mean ε₂, smoothed, has peaks of 5.2 at 8.3 eV and 4.2 at 10.5 eV.", "The onsets share the error of HSE06's gap. In our tests on crystals other than halides to which it gave 4 to 6 eV, HSE06 missed 14 measured band gaps by 0.4 eV on average, nearly always too narrow, and 28 edges of absorption by as much, either way."]}, "run_times": {"this_property": ["HSE06 single point with band energies (18 atoms, 32 k-points, bands at 1 k-point): 25 s on 16 vCPUs (AMD EPYC).", "r²SCAN single point with independent-particle optics, 2 runs (18 atoms, 72 k-points): 23 s (1 k-point for the optics, 37 empty bands) and 5.0 min (58 empty bands) on 4 vCPUs (AMD EPYC).", "Together these used 28 vCPU-minutes."]}}